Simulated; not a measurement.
{"property": "core-level binding energies and their shifts (XPS)", "surface": "bare monoclinic HfO₂(001)", "species": "GaMe3 (trimethylgallium), adsorbed whole. 1 of its C is bonded to 1 Hf of the surface; its Ga is bonded to 1 O of the surface; 1 of its H is bonded to 1 Hf of the surface.", "structure_from": "r²SCAN+rVV10 in our DFT code relaxed it, after a search with a learned potential. It's the lowest structure found in which the adsorbate stays whole, and its reactions, which may lead lower, weren't searched for. In that functional it lies at -1.67 eV from the clean slab and the free adsorbate.", "series": ["Core levels after adsorption of the compounds MMe3 on bare monoclinic HfO₂(001), changing the central atom M", "Core levels after adsorption of GaMe3 on bare HfO₂, changing its form and face", "Core levels after adsorption of GaMe3 on monoclinic HfO₂(001), changing how the surface is ended"], "slab": "The slab was cut from the bulk crystal, with 4 trilayers, of which the lowest is held. Its back is bare and relaxed. Here its cell has 64 O, 32 Hf, Ga, 3 C and 9 H in all, on 1.06 nm², which makes 0.95 of the added species per nm². The clean face is metastable, as a rearranged form of a slab of 96 atoms lies about 0.4 eV lower in r²SCAN+rVV10.", "definition": "A binding energy is the energy that takes one electron out of that atom's core shell, with the other electrons relaxed and the nuclei held, as in the main line of an X-ray photoelectron spectrum (XPS). It counts from the clean face's vacuum level, with the substrate's own lines held where they are on the clean face, as spectra are aligned in practice. A measured spectrum counts from the sample's Fermi level, and so lies several eV lower, so it's the distances between the lines here, the substrate's included, that compare with one. A shift is this line less the other, so that a positive one is a higher binding energy. Its initial-state part is the change in the depth of the shell's Kohn–Sham level without a hole, and its final-state part is the rest, which is negative where the hole is better screened. Satellites, multiplets and vibrations are left out.", "method": "Plane-wave PAW DFT in VASP 6.6.1, in r²SCAN, HSE06 and PBEsol, all on that one structure, with a cutoff of 450 eV, real-space projectors, Gaussian smearing of 0.05 eV, the Γ point, and the Coulomb kernel cut off across the vacuum. The PAW files are O, Hf_sv_GW, Ga_d, C and H. Each energy is the difference of two self-consistent total energies, with and without the hole (ΔSCF). The hole is spherical and has no spin, and the rest of the core is frozen. The runs have no spin. The electron leaves the slab. Our own classical correction turns the thin slab, with a hole in every cell, into a thick solid with one hole. It treats the hole as a charge in a layered dielectric (after Komsa and Pasquarello, Phys. Rev. Lett. 110, 095505, 2013), whose permittivity is the slab's own answer to a field in r²SCAN. With a hole the bands' fillings are held, with few or no empty bands, so VASP's warnings of too few bands and of their order are expected. The energy is minimised until a step gains under 3 meV, or for at most 16 steps (twice, if those still gain over 30), in PBEsol from the ground state's orbitals, and then in each other functional from the last one's. That aims at the state which grows out of the ground state, though where the hole pulls an empty level down, electrons can drift into it. Charges are Bader's, from critic2, and count the hole's own. They're only a rough guide to a shift, since a hole makes its atom's basin swell, and the border between two atoms of one element moves easily. So a species' gain of Bader electrons overstates what the hole draws from the slab, most of all where its atom is bonded to the surface. A bond here is a distance within about 0.4 Å of the sum of two covalent radii.", "scale": "The calculation gives only differences, so each functional is made to match one measured line of each element, which no shift depends on: Ga 2p3/2 at 1116.4 eV from the Fermi level in gallium (as given by the X-Ray Data Booklet), with HSE06 made to match r²SCAN on GaMe3 gas instead; C 1s at 290.84 eV in CH4 gas (as given by Wang and Chong, 2025); Hf 4f7/2 at 14.2 eV from the Fermi level in hafnium (as given by the X-Ray Data Booklet), with HSE06 made to match r²SCAN on HfCl4 gas instead; O 1s at 539.9 eV in H2O gas (as given by Ozaki et al., 2016). ", "known_errors": "Our lab check was on OH, water and small molecules on oxides, half of them on TiO₂. r²SCAN missed 14 measured shifts between two lines of one element in one sample by 0.30 eV on average, or 11% of their mean size (HSE06 by 0.31 eV and PBEsol by 0.29 eV), and by 1.1 at most, and had the right sign in 14 of the 14 of 0.2 eV or more. It missed 4 distances between lines of unlike elements by 0.34 eV on average, or 0.16% (HSE06 by 0.26 eV and PBEsol by 0.53 eV), and by 0.5 at most. That met our own marks. It had no case like this one, with such a species on this sort of substrate, so these values' errors may be larger. A transition metal's own line in a compound is less sure: r²SCAN missed 6 measured shifts of Ti, Cr, Fe and Co between gases by 0.45 eV on average, or 18% (HSE06 by 0.30 eV). The scale of Ga and Hf is set in a metallic crystal, and carries over to other materials less well. On such scales r²SCAN's binding energies of gases were off from measurements by -0.1 to +0.1 eV for Sn, -1.2 to -0.3 eV for Ti, -1.1 to -0.3 eV for Cr, +0.3 to +0.4 eV for Fe and +0.2 to +0.9 eV for Co (at most 0.3%), and no other element was tested. A distance between such a line and another element's has that error too, and shifts between like compounds should be surer. On the molecules by which we chose the PAW files, r²SCAN's shifts differed on average from those of all-electron PySCF, whose whole core relaxes, by 0.04 eV for Ga (2%; 4 molecules; 0.29 eV in the final-state part alone), 0.05 eV for C (1%; 10 molecules; 0.03 eV in the final-state part alone), 0.04 eV for Hf (2%; 3 molecules; 0.25 eV in the final-state part alone) and 0.03 eV for O (2%; 8 molecules; 0.05 eV in the final-state part alone). In tests on a few insulators and semiconductors, a line moved by 0.03 eV on average and 0.16 at most with the holes twice as far apart, at the same coverage (21 holes, in PBEsol); by 0.03 eV on average and 0.10 at most with a thicker slab (9 holes, in PBEsol); by 0.01 eV on average and 0.08 at most with a finer k-mesh (15 holes, in PBEsol); by 0.03 eV on average and 0.13 at most with a cutoff of 600 eV and exact projectors (9 holes, in r²SCAN). Between our thin slabs of one compound, the distance of the substrate's own lines from each other varies by up to about 0.4 eV (0.7 in SrTiO₃). No shift of a surface species from a free molecule was checked against measurements, and such a one also has the error of the face's vacuum level. The lines are for this coverage, and include the field of the species in the other cells. In three PBEsol tests outside metals, a quarter of the coverage moved a line by 0.14 to 0.37 eV, or 14 to 27% of the species' change to the vacuum level. A line also depends on its structure: bonds 0.02 Å shorter moved one molecule's Hf 4f by 0.22 eV.", "substrate": {"about": "Its own lines are of a hole on one atom near the clean slab's middle, which is only 5 Å under its outermost atoms, moved by their initial-state shifts to the mean of that element's atoms there.", "binding_energy_eV": {"Hf 4f7/2": {"r²SCAN": 22.11, "HSE06": 22.1, "PBEsol": 21.76}, "O 1s": {"r²SCAN": 536.05, "HSE06": 536.04, "PBEsol": 536.18}}, "standard_deviation_of_those_atoms'_levels_in_r²SCAN_eV": {"Hf": 0.02, "O": 0.19}, "electronic_permittivity_in_the_slab's_middle_in_r²SCAN": 4.2, "change_of_the_vacuum_level_from_the_clean_face's_in_r²SCAN_eV": -0.28}, "lines": [{"line": "Ga 2p3/2", "atom": "Ga1", "which_is": "Ga in GaMe3, bonded to 3 C, and to O of the surface", "atoms_like_it_with_itself": 1, "bond_lengths_ang": {"C": [1.95, 1.98, 2.12], "surface O": [1.96]}, "height_over_the_clean_face's_outermost_heavy_atom_ang": 1.6, "binding_energy_eV": {"r²SCAN": 1122.12, "HSE06": 1122.13, "PBEsol": 1121.99}, "shifts": [{"from": "free GaMe3's Ga bonded to 3 C", "eV": {"r²SCAN": -1.04, "HSE06": -1.02, "PBEsol": -1.08}, "initial-state_part_in_r²SCAN_eV": 0.29, "final-state_part_in_r²SCAN_eV": -1.33}], "in_r²SCAN": {"bader_charge_without_and_with_the_hole_e": [1.35, 1.64], "species'_gain_of_bader_electrons_with_the_hole": 0.22, "correction_for_the_hole's_images_already_included_eV": 3.32}}, {"line": "C 1s", "atom": "C2", "which_is": "C in GaMe3, bonded to 3 H and Ga, and to Hf of the surface", "atoms_like_it_with_itself": 1, "bond_lengths_ang": {"H": [1.09, 1.1, 1.11], "Ga": [2.12], "surface Hf": [2.5]}, "height_over_the_clean_face's_outermost_heavy_atom_ang": 1.3, "binding_energy_eV": {"r²SCAN": 288.96, "HSE06": 289.02, "PBEsol": 289.05}, "shifts": [{"from": "free GaMe3's C bonded to 3 H and Ga", "eV": {"r²SCAN": -0.61, "HSE06": -0.57, "PBEsol": -0.63}, "initial-state_part_in_r²SCAN_eV": 0.93, "final-state_part_in_r²SCAN_eV": -1.54}], "in_r²SCAN": {"bader_charge_without_and_with_the_hole_e": [-0.67, -1.35], "species'_gain_of_bader_electrons_with_the_hole": 0.22, "correction_for_the_hole's_images_already_included_eV": 3.25}}, {"line": "C 1s", "atom": "C3", "which_is": "C in GaMe3, bonded to 3 H and Ga", "atoms_like_it_with_itself": 2, "bond_lengths_ang": {"H": [1.09, 1.09, 1.09], "Ga": [1.95]}, "height_over_the_clean_face's_outermost_heavy_atom_ang": 2.7, "binding_energy_eV": {"r²SCAN": 289.07, "HSE06": 289.09, "PBEsol": 289.13}, "shifts": [{"from": "free GaMe3's C bonded to 3 H and Ga", "eV": {"r²SCAN": -0.5, "HSE06": -0.5, "PBEsol": -0.54}, "initial-state_part_in_r²SCAN_eV": 0.53, "final-state_part_in_r²SCAN_eV": -1.03}], "in_r²SCAN": {"bader_charge_without_and_with_the_hole_e": [-0.41, -1.23], "species'_gain_of_bader_electrons_with_the_hole": 0.14, "correction_for_the_hole's_images_already_included_eV": 3.52}}, {"line": "Hf 4f7/2", "atom": "Hf4", "which_is": "surface Hf bonded to 5 O and H, and to C of the species", "atoms_like_it_with_itself": 1, "bond_lengths_ang": {"O": [1.98, 1.98, 2.07, 2.26, 2.36], "H": [2.36], "species C": [2.5]}, "height_over_the_clean_face's_outermost_heavy_atom_ang": -0.8, "binding_energy_eV": {"r²SCAN": 22.15, "HSE06": 22.15, "PBEsol": 21.78}, "shifts": [{"from": "the substrate's own line", "eV": {"r²SCAN": 0.03, "HSE06": 0.04, "PBEsol": 0.03}, "initial-state_part_in_r²SCAN_eV": 0.01, "final-state_part_in_r²SCAN_eV": 0.02}], "in_r²SCAN": {"bader_charge_without_and_with_the_hole_e": [2.56, 2.65], "correction_for_the_hole's_images_already_included_eV": 3.02}}, {"line": "O 1s", "atom": "O5", "which_is": "surface O bonded to 2 Hf, and to Ga of the species", "atoms_like_it_with_itself": 1, "bond_lengths_ang": {"Hf": [2.0, 2.36], "species Ga": [1.96]}, "height_over_the_clean_face's_outermost_heavy_atom_ang": -0.3, "binding_energy_eV": {"r²SCAN": 535.55, "HSE06": 535.51, "PBEsol": 535.67}, "shifts": [{"from": "the substrate's own line", "eV": {"r²SCAN": -0.5, "HSE06": -0.54, "PBEsol": -0.51}, "initial-state_part_in_r²SCAN_eV": -0.43, "final-state_part_in_r²SCAN_eV": -0.07}], "in_r²SCAN": {"bader_charge_without_and_with_the_hole_e": [-1.32, -0.8], "correction_for_the_hole's_images_already_included_eV": 3.07}}], "agreement_of_the_functionals": {"shifts_whose_sign_they_agree_on": 4, "shifts_whose_sign_they_disagree_on": 0, "other_shifts_within_0.1_eV_of_zero_in_one_or_more": 1, "their_mean_span": "0.04 eV, or 8% of the shifts' mean size"}, "clean_face's_top_atoms'_binding_energies_in_r²SCAN_eV": ["O bonded to 2 Hf, 0.3 Å deep: 535.15", "Hf bonded to 5 O, 0.9 Å deep: 22.14", "Hf bonded to 6 O, 1.1 Å deep: 21.97", "O bonded to 3 Hf, 1.7 Å deep: 536.33", "O bonded to 4 Hf, 2.0 Å deep: 536.36", "O bonded to 4 Hf, 2.6 Å deep: 536.13"], "structure": {"about": "In Å, with z along the outward normal. The atoms with lines are numbered, and the rest of the species and the slab's nearest atoms follow.", "cell_ang": [[10.179, 0.0, 0.0], [0.0, 10.368, 0.0], [0.0, 0.0, 24.0]], "atoms": ["Ga1 0.00 0.00 0.00", "C2 -2.07 -0.31 -0.31", "C3 0.66 -1.45 1.13", "Hf4 -1.39 0.96 -2.35", "O5 0.50 -0.35 -1.86", "C 0.16 1.94 0.32", "H 1.20 2.22 0.49", "H -0.42 2.15 1.23", "H -0.25 2.63 -0.43", "H -2.33 0.03 0.70", "H -2.14 -1.40 -0.31", "H -2.97 0.08 -0.83", "H 0.36 -2.42 0.73", "H 1.75 -1.44 1.18", "H 0.26 -1.36 2.14", "O -0.07 2.17 -3.20", "O -2.59 2.35 -1.59", "Hf 1.53 -1.81 -2.76", "O -2.07 -0.62 -3.50", "O -2.57 -3.16 -1.60", "O -4.90 -0.39 -1.88", "O -2.43 1.88 -4.15", "O 2.61 2.18 -1.59", "O 0.25 4.81 -1.85", "Hf -3.64 -1.75 -2.66", "O 0.68 -0.96 -4.59", "Hf 1.41 3.42 -2.68", "O -0.03 -2.98 -3.23", "O 3.04 -0.65 -3.66", "O 2.61 -3.05 -1.58", "Hf -0.95 3.01 -5.03", "Hf -3.73 3.52 -2.71", "Hf -3.21 0.43 -5.39", "Hf 3.80 0.90 -2.51"]}, "run_times": ["the ground state of a slab in VASP, in PBEsol and then r²SCAN and then HSE06, with its answer to a field (109 atoms): 1,804 s on 16 vCPUs (AMD EPYC).", "a core hole of a slab in VASP, in PBEsol and then r²SCAN and then HSE06, 5 runs (109 atoms): 979 to 1,576 s each on 16 vCPUs (AMD EPYC)."]}